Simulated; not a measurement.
{"material": "amorphous Al₀.₈Sc₀.₂O₁.₅ on monolayer WSe₂", "family": "amorphous insulators on monolayer channels", "design": {"channel": "WSe2", "host": "Al", "guest": "Sc", "share": 0.2, "nitrogen": 0}, "what": "one periodic stack of amorphous Al₀.₈Sc₀.₂O₁.₅ and monolayer WSe₂, with two interfaces", "formula": "Al45Sc11W12H8O88Se24", "method": "A stack is periodic, with one perfect trigonal prismatic sheet of 12 formula units between the two faces of a film of the insulator. The film was melted and quenched alone by the learned potential PET-MAD, with every mass set to 25 u, and four hydrogens on each face, which extra anions balance (two H₂O in an oxide). Restraints kept it within 21 Å, the anions apart, and each hydrogen on an anion near its face. That potential, with D3's dispersion, laid the sheet on the film and set the stack's height. Then r²SCAN+rVV10 relaxed its atoms for up to about eight steps at Γ, and r²SCAN at one other k-point lined up the sheet and the film's middle by the potentials at their atoms. The insulator's edges are medians over 6 cells of the glass alone, which PET-MAD quenched and r²SCAN relaxed. They are from PBE0 with 1/ε∞ of exact exchange, in one snapshot of PET-MAD's zero-point and 300 K vibrations. The sheet is cut from the 2H crystal, as r²SCAN+rVV10 relaxes that. Its edges are the free sheet's in HSE06, each moved as spin–orbit coupling moves r²SCAN's. The code is our DFT code, but for the crystal, the spin–orbit shifts and the glass's ε∞, which are VASP's.", "check_against_measurements": {"summary": "This method failed its check, against 20 barriers for holes by photoemission on MoS₂ and WS₂ of one or more layers. A change of insulator was 1.31 eV off (root mean square), where 0.5 was allowed and predicting no change gives 1.28. The values were 1.0 eV off, and the worst, one each of TiO₂ and ZnO, 2.5 eV. Three changes of channel on silica were 0.95 eV off, against 0.57. Six conduction edges by internal photoemission were from 0.4 eV too low to 1.4 eV too high. These figures are from before hydrogen was tethered to the anions in the melt. The channel's gap, which the barrier for electrons subtracts, is unchecked, as are the density, the permittivity and the bonds.", "properties": {}}, "caveats": ["The barriers rest on the dipoles of the film's faces, which the potential and the assumed amount of hydrogen set, and the standard errors leave that out. The potential feels no long-range field, and nothing keeps a film unpolarised. So a stack's barriers are for the film's middle, between faces whose own can differ by 2 eV. An insulator that is grown on a sheet may meet it quite differently, and its screening of the sheet's gap isn't included.", "A stack has a gap if r²SCAN gives it over 0.3 eV at its one k-point. The others are averaged in, and the mean is unsound if they are the majority.", "By our own rule, a cell is partly crystallised if its cations' strongest Bragg peak is over half a perfect crystal's. Glassy ones have 0.15 to 0.4 of it, and some lie between.", "The hybrid's gaps of these glasses can miss those of real films by about 2 eV either way. Silica's is 9.9 eV against a measured 8.9 (Afanas'ev and Stesmans, 2000).", "The quick quench leaves defects in some films, such as molecules of water, or silicon with under four anions."], "this_stack": {"electron_barrier_ev": 1.89, "hole_barrier_ev": 3.327, "r2scan_gap_at_one_k_point_ev": 2.283}, "mean_of_all_stacks": {"electron_barrier_ev": 1.637, "hole_barrier_ev": 3.582, "percent_with_a_gap": 100.0}, "partly_crystallised": false, "strongest_bragg_peak_of_the_cations": 0.271, "closest_pair_across_without_hydrogen": {"atoms": "Se–O", "angstrom": 3.18}, "hydrogens_on_no_anion": 0, "oxygens_with_two_or_more_hydrogens": 0, "quench_ps": 14.7, "structure_from_learned_potential": {"lattice_angstrom": [[11.424, 0.0, 0.0], [-5.712, 9.894, 0.0], [0.0, 0.0, 25.922]], "sites_fractional": [["W", 0.1726, 0.6739, 0.061], ["Se", 0.8405, 0.3417, 0.9965], ["Se", 0.8404, 0.3413, 0.125], ["W", 0.34, 0.009, 0.0612], ["Se", 0.0076, 0.6735, 0.9964], ["Se", 0.0062, 0.6742, 0.1252], ["W", 0.1733, 0.1744, 0.0604], ["Se", 0.8406, 0.84, 0.997], ["Se", 0.8399, 0.8421, 0.1223], ["W", 0.3398, 0.5072, 0.0605], ["Se", 0.0076, 0.1751, 0.9958], ["Se", 0.0063, 0.1742, 0.1246], ["W", 0.5062, 0.8406, 0.0606], ["Se", 0.1736, 0.5081, 0.9965], ["Se", 0.1732, 0.5072, 0.1249], ["W", 0.5066, 0.3411, 0.0607], ["Se", 0.1739, 0.0074, 0.9961], ["Se", 0.1725, 0.0077, 0.1249], ["W", 0.6713, 0.6721, 0.0602], ["Se", 0.3404, 0.3409, 0.9962], ["Se", 0.3397, 0.3408, 0.1248], ["W", 0.8406, 0.0102, 0.0599], ["Se", 0.5057, 0.674, 0.9962], ["Se", 0.5066, 0.6742, 0.1246], ["W", 0.6735, 0.1755, 0.0607], ["Se", 0.3392, 0.8421, 0.9977], ["Se", 0.3401, 0.8413, 0.1247], ["W", 0.8403, 0.5076, 0.0608], ["Se", 0.5063, 0.1745, 0.9966], ["Se", 0.5074, 0.1754, 0.1252], ["W", 0.0087, 0.8404, 0.0603], ["Se", 0.6737, 0.5066, 0.9964], ["Se", 0.6735, 0.5081, 0.125], ["W", 0.0067, 0.3409, 0.0605], ["Se", 0.6718, 0.0078, 0.9965], ["Se", 0.6735, 0.0079, 0.1244], ["O", 0.2997, 0.4173, 0.4775], ["O", 0.5722, 0.5826, 0.473], ["O", 0.6481, 0.7772, 0.5397], ["Al", 0.5776, 0.5997, 0.5398], ["O", 0.75, 0.0054, 0.4305], ["O", 0.8186, 0.957, 0.6249], ["O", 0.4678, 0.4427, 0.6612], ["Al", 0.6721, 0.3633, 0.3048], ["Sc", 0.1195, 0.7159, 0.4877], ["O", 0.0778, 0.006, 0.5982], ["Al", 0.1635, 0.4602, 0.4616], ["O", 0.2489, 0.4794, 0.3929], ["O", 0.9881, 0.7011, 0.4367], ["Al", 0.3143, 0.4906, 0.757], ["O", 0.5424, 0.3735, 0.8405], ["O", 0.5006, 0.2478, 0.322], ["Al", 0.5981, 0.2632, 0.816], ["Al", 0.8077, 0.7862, 0.8736], ["Al", 0.8339, 0.2408, 0.8168], ["O", 0.1727, 0.883, 0.824], ["Al", 0.1093, 0.5179, 0.3624], ["O", 0.1858, 0.8122, 0.559], ["O", 0.7499, 0.9034, 0.887], ["O", 0.107, 0.8207, 0.6489], ["O", 0.4225, 0.8483, 0.7943], ["O", 0.3338, 0.8136, 0.2563], ["O", 0.9589, 0.2132, 0.5922], ["Al", 0.0344, 0.1117, 0.5623], ["O", 0.6022, 0.9812, 0.5929], ["O", 0.7629, 0.514, 0.2651], ["Al", 0.793, 0.4902, 0.5361], ["Sc", 0.4987, 0.3536, 0.5952], ["O", 0.2715, 0.8874, 0.4491], ["O", 0.0034, 0.9025, 0.74], ["O", 0.5687, 0.7217, 0.6396], ["Al", 0.2399, 0.0214, 0.4417], ["Al", 0.4111, 0.2908, 0.3684], ["O", 0.0263, 0.4673, 0.4268], ["O", 0.6188, 0.848, 0.7346], ["Sc", 0.6911, 0.9042, 0.8049], ["O", 0.276, 0.9752, 0.3235], ["O", 0.4249, 0.6196, 0.7143], ["O", 0.2777, 0.9692, 0.7397], ["O", 0.4902, 0.4522, 0.3917], ["O", 0.3466, 0.0248, 0.6291], ["Al", 0.8678, 0.1212, 0.648], ["O", 0.6044, 0.2971, 0.641], ["Al", 0.3839, 0.2566, 0.7995], ["Al", 0.3909, 0.7083, 0.8372], ["Al", 0.1639, 0.0457, 0.3356], ["O", 0.0245, 0.5363, 0.6396], ["O", 0.2222, 0.6988, 0.3529], ["O", 0.3401, 0.7316, 0.8964], ["O", 0.0542, 0.3456, 0.3313], ["O", 0.0653, 0.602, 0.8539], ["Al", 0.9513, 0.8073, 0.4028], ["O", 0.6708, 0.6143, 0.8762], ["Al", 0.0922, 0.5062, 0.8095], ["O", 0.0487, 0.9989, 0.2875], ["Al", 0.9042, 0.1284, 0.4615], ["Al", 0.232, 0.434, 0.5703], ["O", 0.7713, 0.1938, 0.6664], ["Al", 0.9551, 0.8284, 0.2798], ["Al", 0.2844, 0.891, 0.6815], ["O", 0.6435, 0.594, 0.7559], ["O", 0.7934, 0.7574, 0.6915], ["O", 0.817, 0.3656, 0.569], ["Al", 0.8928, 0.5938, 0.3176], ["Al", 0.8514, 0.3622, 0.4402], ["Al", 0.2939, 0.2671, 0.5067], ["O", 0.9476, 0.7776, 0.889], ["O", 0.1611, 0.3929, 0.7251], ["O", 0.0556, 0.2374, 0.4301], ["O", 0.0346, 0.5186, 0.7459], ["O", 0.1975, 0.2656, 0.5618], ["O", 0.792, 0.7598, 0.4288], ["O", 0.784, 0.2508, 0.388], ["O", 0.4186, 0.518, 0.5726], ["O", 0.6694, 0.5228, 0.5646], ["O", 0.4928, 0.7213, 0.4219], ["Al", 0.8788, 0.5062, 0.7579], ["O", 0.815, 0.1032, 0.3283], ["Al", 0.1445, 0.5396, 0.6863], ["Sc", 0.3557, 0.7862, 0.4133], ["O", 0.8289, 0.0999, 0.789], ["Al", 0.8448, 0.7475, 0.756], ["O", 0.2479, 0.646, 0.4672], ["Al", 0.556, 0.5408, 0.8195], ["O", 0.8612, 0.25, 0.4868], ["O", 0.0459, 0.7361, 0.2789], ["O", 0.3817, 0.1445, 0.4043], ["Sc", 0.0435, 0.2054, 0.7608], ["O", 0.5295, 0.6891, 0.8269], ["Al", 0.1442, 0.3015, 0.3733], ["Al", 0.3452, 0.9509, 0.8004], ["O", 0.9637, 0.4919, 0.3278], ["O", 0.953, 0.6262, 0.5482], ["O", 0.9252, 0.0427, 0.5113], ["O", 0.2651, 0.7198, 0.6975], ["O", 0.0976, 0.9694, 0.3968], ["O", 0.388, 0.4165, 0.7914], ["O", 0.7745, 0.3483, 0.7903], ["Al", 0.0603, 0.6825, 0.6026], ["O", 0.2394, 0.2272, 0.3489], ["O", 0.7942, 0.4918, 0.7011], ["O", 0.9808, 0.1143, 0.6937], ["Sc", 0.5938, 0.4156, 0.706], ["O", 0.6882, 0.1919, 0.8585], ["Sc", 0.9588, 0.9267, 0.6657], ["Al", 0.2144, 0.7987, 0.2999], ["Al", 0.4382, 0.0798, 0.3515], ["Al", 0.4172, 0.5614, 0.6426], ["O", 0.7666, 0.4421, 0.4698], ["O", 0.8106, 0.8282, 0.8073], ["Sc", 0.6723, 0.8122, 0.4611], ["O", 0.814, 0.7577, 0.2402], ["O", 0.7422, 0.27, 0.2857], ["Al", 0.699, 0.0717, 0.3796], ["Al", 0.9311, 0.3143, 0.5476], ["O", 0.4655, 0.946, 0.6929], ["Al", 0.1947, 0.9476, 0.5951], ["Al", 0.1499, 0.9808, 0.7737], ["O", 0.5108, 0.2687, 0.7538], ["O", 0.1038, 0.4341, 0.5304], ["Al", 0.4239, 0.5379, 0.4302], ["Al", 0.0269, 0.7285, 0.8445], ["Sc", 0.8146, 0.3779, 0.6467], ["O", 0.2424, 0.5083, 0.6325], ["Al", 0.656, 0.8649, 0.5971], ["O", 0.522, 0.9964, 0.3726], ["Al", 0.8778, 0.2986, 0.3241], ["Al", 0.6227, 0.7098, 0.7057], ["O", 0.909, 0.6552, 0.7893], ["O", 0.2057, 0.097, 0.4915], ["Sc", 0.7004, 0.5481, 0.4227], ["O", 0.0098, 0.3311, 0.8201], ["O", 0.7393, 0.4746, 0.3597], ["O", 0.2001, 0.1519, 0.7871], ["O", 0.4293, 0.1139, 0.8267], ["O", 0.8905, 0.7429, 0.3403], ["Al", 0.4412, 0.7992, 0.7242], ["O", 0.2652, 0.5699, 0.8038], ["Sc", 0.5564, 0.0822, 0.6389], ["O", 0.449, 0.2959, 0.5271], ["H", 0.3387, 0.85, 0.2225], ["H", 0.8278, 0.0483, 0.3036], ["H", 0.7489, 0.5837, 0.2488], ["H", 0.8139, 0.7981, 0.2077], ["H", 0.6481, 0.133, 0.8876], ["H", 0.6901, 0.5492, 0.8917], ["H", 0.2428, 0.6921, 0.8976], ["H", 0.714, 0.9108, 0.9197]]}, "structure_after_r2scan": {"lattice_angstrom": [[11.424, 0.0, 0.0], [-5.712, 9.894, 0.0], [0.0, 0.0, 25.922]], "sites_fractional": [["W", 0.2151, 0.7388, 0.064], ["Se", 0.8822, 0.4061, 0.9989], ["Se", 0.8819, 0.4055, 0.1282], ["W", 0.3824, 0.0736, 0.0637], ["Se", 0.0502, 0.7388, 0.9991], ["Se", 0.0488, 0.739, 0.1287], ["W", 0.2148, 0.2386, 0.0632], ["Se", 0.8838, 0.9059, 0.9993], ["Se", 0.883, 0.9077, 0.1267], ["W", 0.3818, 0.5723, 0.0634], ["Se", 0.049, 0.2398, 0.9985], ["Se", 0.0484, 0.2387, 0.1278], ["W", 0.5491, 0.9059, 0.0634], ["Se", 0.2145, 0.5719, 0.9995], ["Se", 0.2152, 0.5717, 0.1283], ["W", 0.5485, 0.4052, 0.0632], ["Se", 0.2157, 0.0721, 0.9988], ["Se", 0.2154, 0.0728, 0.1281], ["W", 0.7152, 0.7389, 0.0633], ["Se", 0.3818, 0.4056, 0.9988], ["Se", 0.3818, 0.4053, 0.1276], ["W", 0.8823, 0.0737, 0.0628], ["Se", 0.5482, 0.7388, 0.999], ["Se", 0.5488, 0.739, 0.1279], ["W", 0.7152, 0.2395, 0.0634], ["Se", 0.3818, 0.9066, 0.9996], ["Se", 0.3829, 0.9067, 0.1278], ["W", 0.8834, 0.5728, 0.0637], ["Se", 0.5485, 0.2389, 0.9987], ["Se", 0.5492, 0.2399, 0.1281], ["W", 0.0502, 0.9052, 0.0635], ["Se", 0.7166, 0.5722, 0.9994], ["Se", 0.715, 0.5716, 0.1274], ["W", 0.0483, 0.4053, 0.0636], ["Se", 0.7148, 0.0729, 0.9986], ["Se", 0.7159, 0.073, 0.1277], ["O", 0.2916, 0.4047, 0.4777], ["O", 0.5664, 0.5682, 0.4724], ["O", 0.6392, 0.7619, 0.5392], ["Al", 0.57, 0.5848, 0.5392], ["O", 0.7408, 0.9917, 0.4301], ["O", 0.8079, 0.9417, 0.6251], ["O", 0.4593, 0.4299, 0.6614], ["Al", 0.6606, 0.3481, 0.3038], ["Sc", 0.1, 0.6962, 0.4852], ["O", 0.0687, 0.9909, 0.5981], ["Al", 0.1515, 0.4429, 0.4608], ["O", 0.2365, 0.4629, 0.3926], ["O", 0.9604, 0.6796, 0.4354], ["Al", 0.3065, 0.4778, 0.7577], ["O", 0.5337, 0.3582, 0.8402], ["O", 0.4894, 0.2322, 0.3213], ["Al", 0.5893, 0.2473, 0.8159], ["Al", 0.7979, 0.7719, 0.8723], ["Al", 0.8256, 0.2248, 0.8169], ["O", 0.1628, 0.8671, 0.8231], ["Al", 0.0963, 0.4996, 0.3618], ["O", 0.1722, 0.7963, 0.5565], ["O", 0.7342, 0.8835, 0.8875], ["O", 0.1003, 0.8037, 0.6475], ["O", 0.4131, 0.8329, 0.7923], ["O", 0.3262, 0.7916, 0.2574], ["O", 0.9496, 0.1967, 0.5921], ["Al", 0.0266, 0.0973, 0.562], ["O", 0.5939, 0.9672, 0.5916], ["O", 0.7517, 0.498, 0.2641], ["Al", 0.7805, 0.4701, 0.536], ["Sc", 0.4877, 0.3396, 0.5954], ["O", 0.2504, 0.8665, 0.4468], ["O", 0.9949, 0.8868, 0.739], ["O", 0.5583, 0.708, 0.6392], ["Al", 0.2264, 0.0051, 0.44], ["Al", 0.4006, 0.2754, 0.3678], ["O", 0.0139, 0.4522, 0.4266], ["O", 0.612, 0.8348, 0.7338], ["Sc", 0.6824, 0.8903, 0.8043], ["O", 0.2664, 0.9574, 0.3224], ["O", 0.4165, 0.6059, 0.7145], ["O", 0.2696, 0.9537, 0.7389], ["O", 0.4792, 0.4362, 0.3913], ["O", 0.3373, 0.0083, 0.6278], ["Al", 0.8579, 0.106, 0.648], ["O", 0.5953, 0.2839, 0.6409], ["Al", 0.3757, 0.2407, 0.7992], ["Al", 0.3841, 0.6967, 0.8368], ["Al", 0.1552, 0.0299, 0.3333], ["O", 0.0152, 0.5205, 0.6391], ["O", 0.2089, 0.6804, 0.3527], ["O", 0.3597, 0.7511, 0.8951], ["O", 0.0395, 0.3255, 0.3319], ["O", 0.0522, 0.5852, 0.8534], ["Al", 0.9374, 0.7933, 0.3994], ["O", 0.662, 0.5997, 0.8747], ["Al", 0.0832, 0.491, 0.8102], ["O", 0.0455, 0.9827, 0.2837], ["Al", 0.8947, 0.1131, 0.4615], ["Al", 0.2237, 0.4199, 0.5693], ["O", 0.7619, 0.1788, 0.6665], ["Al", 0.9496, 0.8128, 0.276], ["Al", 0.2768, 0.8756, 0.6806], ["O", 0.6357, 0.5801, 0.7554], ["O", 0.7838, 0.7415, 0.6907], ["O", 0.8047, 0.3464, 0.5693], ["Al", 0.8837, 0.5784, 0.3156], ["Al", 0.8399, 0.3449, 0.4403], ["Al", 0.2847, 0.2528, 0.5059], ["O", 0.938, 0.7649, 0.8888], ["O", 0.1541, 0.3807, 0.7251], ["O", 0.0473, 0.2254, 0.4308], ["O", 0.0267, 0.5044, 0.7461], ["O", 0.1894, 0.2511, 0.5615], ["O", 0.7774, 0.749, 0.4236], ["O", 0.7736, 0.2343, 0.3879], ["O", 0.4109, 0.503, 0.5723], ["O", 0.6605, 0.5074, 0.5647], ["O", 0.4793, 0.7038, 0.4226], ["Al", 0.8712, 0.4922, 0.7588], ["O", 0.7957, 0.0817, 0.326], ["Al", 0.1356, 0.5252, 0.6862], ["Sc", 0.3416, 0.7683, 0.4134], ["O", 0.823, 0.0854, 0.7885], ["Al", 0.8356, 0.7323, 0.7552], ["O", 0.2326, 0.6296, 0.4668], ["Al", 0.5471, 0.5256, 0.8189], ["O", 0.8507, 0.2336, 0.487], ["O", 0.0372, 0.7172, 0.277], ["O", 0.3694, 0.1272, 0.403], ["Sc", 0.0362, 0.1917, 0.7606], ["O", 0.5201, 0.6736, 0.8252], ["Al", 0.1335, 0.2849, 0.3729], ["Al", 0.3355, 0.9351, 0.8002], ["O", 0.9515, 0.4741, 0.3269], ["O", 0.9419, 0.6052, 0.5473], ["O", 0.9167, 0.028, 0.5112], ["O", 0.2574, 0.7053, 0.6967], ["O", 0.0858, 0.9537, 0.3945], ["O", 0.3805, 0.4013, 0.7903], ["O", 0.7679, 0.3348, 0.7917], ["Al", 0.0517, 0.6658, 0.601], ["O", 0.2285, 0.2108, 0.3483], ["O", 0.7858, 0.4764, 0.702], ["O", 0.9718, 0.1002, 0.6935], ["Sc", 0.5857, 0.4021, 0.7061], ["O", 0.675, 0.1683, 0.8563], ["Sc", 0.9482, 0.9125, 0.6654], ["Al", 0.2047, 0.7808, 0.2991], ["Al", 0.4275, 0.064, 0.3505], ["Al", 0.4075, 0.5472, 0.6424], ["O", 0.7545, 0.423, 0.4699], ["O", 0.8028, 0.8154, 0.8062], ["Sc", 0.6607, 0.7973, 0.4601], ["O", 0.8123, 0.7421, 0.2345], ["O", 0.7292, 0.2528, 0.2851], ["Al", 0.6867, 0.0555, 0.3794], ["Al", 0.9208, 0.2976, 0.5478], ["O", 0.4587, 0.9317, 0.6913], ["Al", 0.1844, 0.9304, 0.5943], ["Al", 0.1416, 0.9655, 0.7727], ["O", 0.5045, 0.254, 0.7533], ["O", 0.0929, 0.4169, 0.5299], ["Al", 0.4153, 0.5224, 0.43], ["Al", 0.0172, 0.7139, 0.8449], ["Sc", 0.8049, 0.3629, 0.6472], ["O", 0.2334, 0.4937, 0.6316], ["Al", 0.6465, 0.85, 0.5964], ["O", 0.5099, 0.9803, 0.3729], ["Al", 0.8644, 0.2813, 0.3237], ["Al", 0.6136, 0.6952, 0.7051], ["O", 0.8993, 0.6411, 0.7894], ["O", 0.1957, 0.0839, 0.4895], ["Sc", 0.6982, 0.5376, 0.4221], ["O", 0.0018, 0.3155, 0.8199], ["O", 0.7295, 0.4594, 0.3587], ["O", 0.1923, 0.1374, 0.7856], ["O", 0.4182, 0.0991, 0.8259], ["O", 0.8818, 0.7285, 0.3369], ["Al", 0.4339, 0.7855, 0.7232], ["O", 0.2565, 0.5539, 0.8059], ["Sc", 0.5473, 0.0683, 0.6374], ["O", 0.439, 0.2811, 0.5271], ["H", 0.3445, 0.8368, 0.2248], ["H", 0.7681, 0.0348, 0.2937], ["H", 0.7385, 0.5653, 0.2456], ["H", 0.7964, 0.7962, 0.2105], ["H", 0.6332, 0.1059, 0.8843], ["H", 0.6816, 0.5353, 0.8908], ["H", 0.2688, 0.7123, 0.9078], ["H", 0.6749, 0.8634, 0.9167]]}, "definitions": "The barrier for holes is the channel's valence edge less the insulator's, and that for electrons is the insulator's conduction edge less the channel's. By our own rule, the glass's valence edge passes over one filled level for every 20 anions, which in oxides usually puts it 0.2 to 0.7 eV under the highest, and with nitrogen can put it further. Its conduction edge passes over up to as many empty levels that are spread over fewer than ten atoms.", "run_times": ["r²SCAN and HSE06 on the channel in our DFT code, 2 runs (3 to 12 atoms): 24 to 45 s each on 16 vCPUs (AMD EPYC, Intel Xeon).", "melt, quench and vibrations of the glass with PET-MAD, 6 runs (125 atoms): 2,991 to 3,122 s each on 4 vCPUs (AMD EPYC).", "r²SCAN relaxation of the glass in our DFT code, 6 runs (125 atoms): 108 to 453 s each on 16 vCPUs (AMD EPYC, Intel Xeon).", "levels of the glass in our DFT code, once with HSE06 and twice with dielectric-dependent PBE0, 6 runs (125 atoms): 178 to 411 s each on 16 vCPUs (AMD EPYC, Intel Xeon).", "melt and quench of the film with PET-MAD, 16 runs (152 atoms): 2,308 to 3,425 s each on 4 vCPUs (AMD EPYC).", "relaxation of the sheet on the film with PET-MAD and D3, 16 runs (188 atoms): 581 to 938 s each on 4 vCPUs (AMD EPYC).", "r²SCAN+rVV10 relaxation of the stack in our DFT code, 16 runs (188 atoms): 78 to 265 s each on 16 vCPUs (AMD EPYC, Intel Xeon)."]}